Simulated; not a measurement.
{"formula": "SiP", "space_group": "Cmc2_1", "property": "the gap in a hybrid made for molecules, with unscreened exchange at long range", "method": {"name": "a long-range corrected hybrid, starting from the crystal as relaxed in r²SCAN+rVV10", "program": "dft", "settings": {"hybrid": "CAM-B3LYP"}, "run_in": "CAM-B3LYP", "as_run": ["The DFT code calculated the crystal as relaxed in r²SCAN+rVV10, with no atom moved, in CAM-B3LYP, which has 19% exact exchange at short range and 65% at long range, with parameters fitted to molecules."], "in_general": "CAM-B3LYP (Yanai et al., 2004) and LC-ωPBE (Vydrov and Scuseria, 2006) lack a crystal's screening. Spin–orbit coupling and zero-point motion are left out. Allowing for those, in our tests CAM-B3LYP's gaps were 1 to 3 eV too wide in semiconductors and main-group oxides, and LC-ωPBE's 4 to 5, reaching 5 and 7 with partly filled d shells. CAM-B3LYP was within about 1 eV in alkali halides and alkaline-earth fluorides. The DFT code gives the levels and the moments. Our own scripts find the band edges, taking levels between the k-mesh's points from a like hybrid of shorter range."}, "notes": ["The DFT code calculated the crystal as relaxed in r²SCAN+rVV10, with no atom moved, in CAM-B3LYP, which has 19% exact exchange at short range and 65% at long range, with parameters fitted to molecules."], "values": {"band_gap_by_CAM-B3LYP_in_eV": 4.58}, "structure": {"cell": {"a": 3.518, "b": 20.508, "c": 13.827}, "sites": [["Si", "4a", 0, 0.0599, 0], ["Si", "4a", 0, 0.1707, 0.0416], ["Si", "4a", 0, 0.2021, 0.6129], ["Si", "4a", 0, 0.205, 0.4438], ["Si", "4a", 0, 0.4326, 0.9288], ["Si", "4a", 0, 0.4356, 0.0981], ["P", "4a", 0, 0.0004, 0.6401], ["P", "4a", 0, 0.1138, 0.3521], ["P", "4a", 0, 0.2311, 0.9018], ["P", "4a", 0, 0.3106, 0.6423], ["P", "4a", 0, 0.3444, 0.1897], ["P", "4a", 0, 0.4589, 0.3993]], "relaxed_in": "r²SCAN+rVV10", "starting_structure": "a measured one from the Crystallography Open Database"}, "notes_on_the_results": {"notes": ["Band gap (CAM-B3LYP): 4.58 eV, indirect, from Γ to a point near k = (0.36, 0.93, 0). The least direct gap is 4.71 eV, at Γ. r²SCAN+rVV10's own gap is 1.41 eV, from a point near k = (0.07, 0.11, 0) to a point near k = (0.36, 0.93, 0), and its least direct gap is 1.56 eV. Here k is in the reciprocal axes of the conventional cell."]}, "run_times": {"this_calculation": ["CAM-B3LYP single point (24 atoms, 40 k-points): 2.2 min on 32 vCPUs (Intel Xeon).", "The DFT code, double-range-separated hybrid single point with band energies (24 atoms, 40 k-points, bands at 8 k-points): 2.6 min on 32 vCPUs (AMD EPYC).", "Together these used 2.6 vCPU-hours."]}}